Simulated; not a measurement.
{"formula": "C15H18NOP", "space_group": "P2_1", "property": "Bader charges", "method": {"name": "r²SCAN+rVV10, with Bader's analysis of the density", "program": "our DFT code", "known_error": "In our tests on over 100 crystals, our DFT code's and VASP's mean charges of an element differed by 0.01 e in the median, and by about 0.3 e at most, in perchlorates, where our DFT code's match a calculation with all the electrons."}, "notes": ["Sites are numbered by element in the order of the structure's list, and are given only where an element's atoms differ by 0.05 e or more.", "A Bader charge is not an oxidation state: in a salt it's usually smaller, and in an alloy it also counts how the atoms share the space.", "Our own script averages the atoms' charges, and gives any maximum of the density on a bond between two like atoms of a non-metal or metalloid to those atoms.", "The remaining notes are on the crystal's structure and ground state.", "In a crystal of molecules, the gap in r²SCAN+rVV10 was typically 35 to 45% narrower than by G₀W₀ in our tests."], "values": {"mean_charges_e": {"C": 0.06, "H": 0.0, "P": 1.57, "O": -1.16, "N": -1.28}, "charges_of_unlike_sites_e": {"C1": 0.42, "C2": -0.03, "C3": -0.05, "C4": 0.47, "C5": -0.02, "C6": -0.62, "C7": -0.03, "C8": -0.05, "C9": -0.04, "C10": 0.51, "C11": -0.06, "C12": -0.03, "C13": -0.04, "C14": -0.04, "C15": 0.46, "H1": 0.42, "H2": 0.06, "H3": -0.51, "H4": 0.03, "H5": -0.51, "H6": 0.01, "H7": 0.05, "H8": 0.07, "H9": 0.06, "H10": 0.04, "H11": 0.02, "H12": 0.03, "H13": 0.04, "H14": 0.04, "H15": 0.04, "H16": 0.06, "H17": 0.06, "H18": 0.03}, "mean_basin_volumes_Å3": {"C": 10.4, "H": 6.8, "P": 20.4, "O": 13.5, "N": 13.5}}, "structure": {"cell": {"a": 7.883, "b": 7.528, "c": 11.74, "beta": 106.86}, "sites": [["C", "2a", 0.0335, 0, 0.3084], ["C", "2a", 0.1073, 0.5695, 0.6383], ["C", "2a", 0.1053, 0.5196, 0.5237], ["C", "2a", 0.1527, 0.3621, 0.8793], ["C", "2a", 0.1919, 0.1257, 0.3404], ["C", "2a", 0.2109, 0.3601, 0.0059], ["C", "2a", 0.2212, 0.5944, 0.4673], ["C", "2a", 0.2319, 0.6944, 0.6982], ["C", "2a", 0.2272, 0.2384, 0.8175], ["C", "2a", 0.3416, 0.7231, 0.5272], ["C", "2a", 0.3357, 0.234, 0.0641], ["C", "2a", 0.3479, 0.77, 0.6433], ["C", "2a", 0.3531, 0.1171, 0.879], ["C", "2a", 0.408, 0.1118, 0.0027], ["C", "2a", 0.467, 0.7601, 0.3671], ["H", "2a", 0.0223, 0.0651, 0.131], ["H", "2a", 0.0106, 0.4203, 0.4764], ["H", "2a", 0.0521, 0.0021, 0.9558], ["H", "2a", 0.0766, 0.8698, 0.3482], ["H", "2a", 0.1483, 0.6767, 0.0381], ["H", "2a", 0.1524, 0.2566, 0.301], ["H", "2a", 0.1856, 0.2376, 0.7211], ["H", "2a", 0.217, 0.5523, 0.3783], ["H", "2a", 0.2381, 0.7329, 0.7885], ["H", "2a", 0.2409, 0.1421, 0.4365], ["H", "2a", 0.3, 0.0758, 0.3087], ["H", "2a", 0.3392, 0.7723, 0.299], ["H", "2a", 0.3771, 0.2324, 0.1606], ["H", "2a", 0.4087, 0.0239, 0.8292], ["H", "2a", 0.4461, 0.8667, 0.6886], ["H", "2a", 0.4371, 0.3494, 0.6533], ["H", "2a", 0.5047, 0.0152, 0.0501], ["H", "2a", 0.4872, 0.1227, 0.6307], ["P", "2a", 0.134, 0.5157, 0.0989], ["O", "2a", 0.4561, 0.8121, 0.4811], ["N", "2a", 0.0273, 0.4807, 0.82]], "relaxed_in": "r²SCAN+rVV10", "starting_structure": "a measured one from the Crystallography Open Database"}, "ground_state": {"method": "r²SCAN+rVV10", "program": "our DFT code", "energy_above_hull_meV_per_atom": 197, "magnetic_order": "none"}, "notes_on_the_results": {"notes": ["The basins leave out 2% of the cell, where the density is under 0.001 electrons per bohr³."]}, "run_times": {"this_property": ["Our DFT code, r²SCAN+rVV10 single point with Bader charges (72 atoms, 60 k-points): 36 s on 16 vCPUs (AMD EPYC)."]}}